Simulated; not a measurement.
{"formula": "Ta3Nb2Mo2", "space_group": "R-3m", "property": "Bader charges", "method": {"name": "r²SCAN, with Bader's analysis of the density", "program": "our DFT code", "known_error": "In our tests on over 100 crystals, our DFT code's and VASP's mean charges of an element differed by 0.01 e in the median, and by about 0.3 e at most, in perchlorates, where our DFT code's match a calculation with all the electrons."}, "notes": ["Sites are numbered by element in the order of the structure's list, and are given only where an element's atoms differ by 0.05 e or more.", "A Bader charge is not an oxidation state: in a salt it's usually smaller, and in an alloy it also counts how the atoms share the space.", "Our own script averages the atoms' charges, and gives any maximum of the density on a bond between two like atoms of a non-metal or metalloid to those atoms.", "Electrons between the atoms, as in an electride, count as an atom's unless the density has a maximum there.", "The values leave out spin–orbit coupling."], "structure": {"cell": {"a": 4.62, "c": 19.603}, "sites": [["Ta", "3a", 0, 0, 0], ["Ta", "6c", 0, 0, 0.1461], ["Nb", "6c", 0, 0, 0.4248], ["Mo", "6c", 0, 0, 0.2847]], "relaxed_in": "r²SCAN", "starting_structure": "a calculated one from the Alexandria database"}, "values": {"mean_charges_e": {"Ta": 0.1, "Nb": 0.48, "Mo": -0.64}, "charges_of_unlike_sites_e": {"Ta1": 0.31, "Ta2": 0.0}, "mean_basin_volumes_Å3": {"Ta": 17.5, "Nb": 15.7, "Mo": 18.5}}, "ground_state": {"method": "r²SCAN", "program": "our DFT code", "energy_above_hull_meV_per_atom": 36, "magnetic_order": "none"}, "run_times": {"this_property": ["Our DFT code, r²SCAN single point with Bader charges (7 atoms, 864 k-points): 30 s on 4 vCPUs (AMD EPYC)."]}}